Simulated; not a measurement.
{"formula": "FeAgAl2", "space_group": "P4/mmm", "property": "electric field gradients and quadrupole couplings", "method": {"name": "r²SCAN", "program": "dft", "known_error": "In our tests on 74 crystals, none a known magnet or with a U, 83 quadrupole couplings lay typically 10% from the measured ones, but small ones can be far off, and in four salts with nearly degenerate d orbitals Fe's Mössbauer splittings were mostly 1.6 to 3 times too large."}, "notes": ["The gradients are for atoms at rest. Vzz is the tensor's principal value of largest size. A coupling is the size of eQVzz/h, for the isotope's tabulated quadrupole moment Q (Stone, IAEA, INDC(NDS)-0833, 2021).", "The gradients are those of the magnetic state, whose order, uneven filling of the orbitals or slight distortion can give a site a gradient or an asymmetry that the structure's symmetry forbids. Where it makes a site's atoms differ, the largest is given. An NQR line leaves out the hyperfine field of that order, which would split it.", "The remaining notes are on the crystal's structure and ground state.", "r²SCAN puts the magnetic metals Cr, Fe and Co too low in energy beside many of their compounds, so one that has been made can seem unstable, most of all where that element is among its competing phases.", "r²SCAN can give a metal moments that are too large, or that the real one lacks, and can choose the wrong order."], "caution": "Some of these results are doubtful; see the notes after them.", "values": {"sites": {"Fe": {"Vzz_1e21_V_per_m2": 3.66, "asymmetry": 0.0}, "Ag": {"Vzz_1e21_V_per_m2": -1.22, "asymmetry": 0.0}, "Al": {"Vzz_1e21_V_per_m2": 0.89, "asymmetry": 0.0, "Vzz_axis": "along c (towards a neighbouring Al)", "isotope": "27Al", "quadrupole_coupling_size_MHz": 3.14, "highest_NQR_line_MHz": 0.943}}}, "structure": {"cell": {"a": 2.963, "c": 6.375}, "sites": [["Fe", "1a", 0, 0, 0], ["Ag", "1b", 0, 0, 0.5], ["Al", "2h", 0.5, 0.5, 0.211]], "relaxed_in": "r²SCAN", "starting_structure": "a calculated one from the Alexandria database"}, "ground_state": {"method": "r²SCAN", "program": "dft", "energy_above_hull_meV_per_atom": 41, "magnetic_order": "antiferromagnetic"}, "notes_on_the_results": {"notes": ["By Löwdin's projections, Al's p orbital along the axis of Vzz holds 0.83 electrons, and the two across it 0.83 each on average. These counts move charge from anions to cations, so they compare only between sites with like neighbours, and to about 0.03 electron. In our tests an imbalance of under 0.2 electron followed the gradient poorly.", "At Fe and Ag, a coarser mesh of k-points may change the gradient by up to a quarter, or by 0.04 × 10²¹ V/m² where it is small."]}, "run_times": {"this_property": ["r²SCAN single point with electric field gradients, 2 runs (8 atoms, spin-polarised): 16 s (1,620 k-points) and 34 s (3,528 k-points) on 16 vCPUs (AMD EPYC).", "r²SCAN single point (8 atoms, 810 k-points, spin-polarised): 22 s on 4 vCPUs (AMD EPYC).", "Together these used 15 vCPU-minutes."]}}